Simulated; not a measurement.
{"formula": "BaGa(BO3)F2", "space_group": "P6_3/m", "property": "Seebeck coefficient against doping and temperature", "of": {"carriers": "holes"}, "method": {"name": "Boltzmann equation at a constant relaxation time, on r²SCAN's bands with spin–orbit coupling", "program": "The DFT code and BoltzTraP2 26.3.1", "known_error": "In our only tests with gaps over 1 eV in r²SCAN, on three oxides and TiCoSb, whose gaps reach 2.2 eV, it fell short of all 14 measured coefficients, typically by a third. Our checks add no k-points between the lines that a note describes, so a value can occasionally be off by several times what they show, above all where many bands cross near an edge, as in a supercell."}, "notes": ["Each mass is that of one parabolic band with as many holes and the same conductivity or Seebeck coefficient.", "While one sign of carrier conducts, the coefficient depends on how the relaxation time changes with energy, and not on its length. The second set of values has scattering in proportion to the density of states, which in doped crystals missed measurements by more, nearly always falling short, and sometimes had the wrong sign.", "Doping only moves the Fermi level in the static crystal's bands, which is crude at 10²¹ per cm³. Phonon drag and polarons are left out, and whether the crystal can be so doped or so heated isn't calculated.", "The remaining notes are on the crystal's structure and ground state.", "The gap in r²SCAN is typically 20 to 30% too narrow, by our tests."], "caution": "Some of these results are doubtful; see the notes after them.", "values": {"net_doping_per_cm3": [1e+18, 1e+19, 1e+20, 1e+21], "seebeck_coefficient_microvolt_per_K": {"300 K": [774, 575, 377, 180], "600 K": [822, 623, 425, 225], "900 K": [845, 647, 448, 248]}, "seebeck_coefficient_with_scattering_by_density_of_states_microvolt_per_K": {"300 K": [758, 559, 361, 165], "600 K": [817, 618, 420, 222], "900 K": [843, 644, 446, 247]}, "seebeck_coefficient_by_axis_microvolt_per_K": {"a": {"300 K": [772, 574, 375, 178], "600 K": [819, 621, 422, 223], "900 K": [840, 642, 443, 243]}, "c": {"300 K": [840, 641, 443, 241], "600 K": [887, 688, 490, 289], "900 K": [941, 742, 544, 346]}}, "conductivity_over_relaxation_time_1e18_per_ohm_m_s": {"300 K": [0.0073, 0.073, 0.73, 7.1], "600 K": [0.006, 0.06, 0.6, 5.7], "900 K": [0.0049, 0.049, 0.49, 4.7]}, "conductivity_over_relaxation_time_by_axis_1e18_per_ohm_m_s": {"a": {"300 K": [0.011, 0.11, 1.1, 10], "600 K": [0.0087, 0.087, 0.86, 8.3], "900 K": [0.007, 0.07, 0.69, 6.7]}, "c": {"300 K": [0.00046, 0.0046, 0.047, 0.53], "600 K": [0.00062, 0.0062, 0.062, 0.65], "900 K": [0.00073, 0.0073, 0.074, 0.75]}}, "fermi_level_below_the_valence_band_top_eV": {"300 K": [-0.18, -0.12, -0.06, 0.01], "600 K": [-0.4, -0.28, -0.16, -0.04], "900 K": [-0.64, -0.46, -0.28, -0.1]}, "conductivity_mass_in_electron_masses": {"300 K": [3.8, 3.8, 3.8, 4.0], "600 K": [4.7, 4.7, 4.7, 4.9], "900 K": [5.8, 5.8, 5.8, 6.0]}, "seebeck_mass_in_electron_masses": {"300 K": [8.7, 8.7, 8.7, 8.0], "600 K": [6.4, 6.3, 6.3, 5.9], "900 K": [5.1, 5.1, 5.0, 4.8]}, "highest_power_factor_over_relaxation_time_1e10_W_per_m_K2_s": {"300 K": 23, "600 K": 29, "900 K": 29}, "doping_at_that_power_factor_per_cm3": {"300 K": 1e+21, "600 K": 1e+21, "900 K": 1e+21}, "seebeck_coefficient_at_that_power_factor_microvolt_per_K": {"300 K": 180, "600 K": 225, "900 K": 248}, "gap_of_these_bands_eV": 6.02}, "structure": {"cell": {"a": 4.894, "c": 9.579}, "sites": [["Ba", "2b", 0, 0, 0], ["Ga", "2c", "1/3", "2/3", 0.25], ["B", "2d", "2/3", "1/3", 0.25], ["O", "6h", 0.3753, 0.0652, 0.25], ["F", "4f", "1/3", "2/3", 0.0457]], "relaxed_in": "r²SCAN", "starting_structure": "a measured one from the Crystallography Open Database"}, "ground_state": {"method": "r²SCAN", "program": "dft", "energy_above_hull_meV_per_atom": 0, "magnetic_order": "none"}, "notes_on_the_results": {"notes": ["The bands have a gap of 6.02 eV, against a gap of 6.02 eV without spin–orbit coupling.", "Within 0.3 eV of their top, the valence bands have maxima at H (2 valleys), at K (2 valleys) and at M (3 valleys, 0.29 eV lower). Valleys with a barrier of under 15 meV between them count as one. Where two bands cross, the interpolation can make the crossing look like a valley.", "The sums count the calculated bands' states within 1.2 eV of the band edges, with BoltzTraP2's limit on the Fermi function's argument (fd._FD_XMAX) set to 60. For the second set, our script finds the mean squared velocity at each energy in bins of 0.005 meV, on up to eight randomly shifted k-meshes.", "BoltzTraP2 interpolated the bands from 297 k-points that symmetry leaves distinct, and misses further points near the edges by about 1 meV. The crystal's lattice planes lie up to 9.6 Å apart, so each k-point near a band edge was put on a line of 16 across the zone, at right angles to those planes. As a check, the sums were repeated with lines of half as many, and with a Fourier series that is smoother from one line to the next, each time with other random shifts. That changes the given tables of Seebeck coefficients and conductivities by 3% or less, with a coefficient's size taken as at least 86 μV/K and at most 500.", "The values without an axis are for grains of all orientations side by side. It can conduct under 5% as well along c as it does at best, so the coefficient there is of little use.", "The highest power factor is sought among the dopings of 10¹⁷ to 10²¹ per cm³ that give the coefficient the carriers' own sign, and leave the Fermi level within 0.5 eV of the gap. At 300, 600 and 900 K it is still rising at one of those limits."]}, "run_times": {"this_property": ["r²SCAN+SOC single point with band energies, 3 runs (16 atoms, 75 k-points): from 7 s (bands at 3 k-points) to 32 s (bands at 108 k-points) on 16 vCPUs (AMD EPYC), summing to 50 s.", "r²SCAN+SOC single point with band energies (16 atoms, 75 k-points, bands at 196 k-points): 78 s on 16 vCPUs (Intel Xeon).", "BoltzTraP2, band interpolation and Boltzmann transport, 3 runs (16 atoms, 12 bands): from 29 s (297 irreducible k-points) to 31 s (173 irreducible k-points) on 4 vCPUs (AMD EPYC), summing to 90 s.", "BoltzTraP2, band interpolation and search for valleys (16 atoms, 12 bands, 107 irreducible k-points): 2 s on 4 vCPUs (Intel Xeon).", "Together these used 40 vCPU-minutes."]}}